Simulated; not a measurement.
{"series": "Core levels of the products of the adsorption of CF3COOH on hydroxylated amorphous oxides", "what_changes": "the oxide", "about": "These values are gathered from the members' own records, and the series may have further members that aren't given here. A pair of members is compared in the methods that have both. The methods disagree on it if two put it in opposite orders, each by more than any stated margin, and it's otherwise too close to tell if one is within that margin. Signs are counted likewise. A percentage is null where the mean size is within the margin. Agreement between methods doesn't show that they're right.", "quantities": [{"quantity": "O 1s binding energy from the clean face's vacuum level, in eV", "methods_and_checks": ["Plane-wave PAW DFT in VASP 6.6.1, as the difference of total energies with and without a core hole, corrected on a surface for the hole's periodic images. Each functional takes the same structure, which r²SCAN+rVV10 in our DFT code relaxed, mostly from a learned potential's proposal. Each element's binding energies are tied to one measured line, so the functionals' agreement on their size shows little, and it's their changes between members that test them. The runs have a frozen core, and on our test molecules r²SCAN's 2p shifts of Al, Si, P and S were on average 6 to 7% larger than all-electron PySCF's, by up to 0.6 eV, and some metals' were off by as large a share or more. A small shift whose initial- and final-state parts nearly cancel can be off by a larger one. A member with unlike atoms of an element gives the sort that its note names. Unless the quantity names an element, that atom can be of another element from one member to the next, as the one that binds comes first. Outside metals each face has its own zero, its vacuum level, so a change of binding energy between faces includes that of their potentials, and spectra wouldn't show it as it stands. Members can differ in their site and coverage, and their own records have the known errors."], "members": [{"member": "amorphous Al₂O₃ with 7.2 OH per nm²", "note": "1s of O in C2F3O2, bonded to C, and to Al of the surface; its sort is unchecked against measurements", "r²SCAN": 537.92, "HSE06": 537.9, "PBEsol": 537.91}, {"member": "amorphous HfO₂ with 6.7 OH per nm²", "note": "1s of O in C2F3O2, bonded to C, and to Hf of the surface; its sort is unchecked against measurements", "r²SCAN": 536.85, "HSE06": 536.85, "PBEsol": 536.83}], "agreement": {"margin": 0.1, "all methods": {"on_each_member's_sign": {"agree": 2, "disagree": 0}, "on_each_pair's_order": {"agree": 1, "disagree": 0}}, "HSE06 against r²SCAN": {"on_each_member's_sign": {"agree": 2, "disagree": 0}, "on_each_pair's_order": {"agree": 1, "disagree": 0}, "mean_difference": -0.01, "mean_absolute_difference_as_percent_of_the_mean_size": 0.0, "mean_absolute_difference_in_changes_between_members_as_percent_of_their_mean_size": 1.9}, "PBEsol against r²SCAN": {"on_each_member's_sign": {"agree": 2, "disagree": 0}, "on_each_pair's_order": {"agree": 1, "disagree": 0}, "mean_difference": -0.015, "mean_absolute_difference_as_percent_of_the_mean_size": 0.0, "mean_absolute_difference_in_changes_between_members_as_percent_of_their_mean_size": 0.9}}}, {"quantity": "shift from free CF3COOH's O bonded to C, in eV", "methods_and_checks": ["Plane-wave PAW DFT in VASP 6.6.1, as the difference of total energies with and without a core hole, corrected on a surface for the hole's periodic images. Each functional takes the same structure, which r²SCAN+rVV10 in our DFT code relaxed, mostly from a learned potential's proposal. Each element's binding energies are tied to one measured line, so the functionals' agreement on their size shows little, and it's their changes between members that test them. The runs have a frozen core, and on our test molecules r²SCAN's 2p shifts of Al, Si, P and S were on average 6 to 7% larger than all-electron PySCF's, by up to 0.6 eV, and some metals' were off by as large a share or more. A small shift whose initial- and final-state parts nearly cancel can be off by a larger one. A member with unlike atoms of an element gives the sort that its note names. Unless the quantity names an element, that atom can be of another element from one member to the next, as the one that binds comes first. Outside metals each face has its own zero, its vacuum level, so a change of binding energy between faces includes that of their potentials, and spectra wouldn't show it as it stands. Members can differ in their site and coverage, and their own records have the known errors."], "members": [{"member": "amorphous Al₂O₃ with 7.2 OH per nm²", "note": "1s of O in C2F3O2, bonded to C, and to Al of the surface; counted from free CF3COOH's O bonded to C; its sort is unchecked against measurements", "r²SCAN": -1.54, "HSE06": -1.6, "PBEsol": -1.57}, {"member": "amorphous HfO₂ with 6.7 OH per nm²", "note": "1s of O in C2F3O2, bonded to C, and to Hf of the surface; counted from free CF3COOH's O bonded to C; its sort is unchecked against measurements", "r²SCAN": -2.61, "HSE06": -2.64, "PBEsol": -2.65}], "agreement": {"margin": 0.1, "all methods": {"on_each_member's_sign": {"agree": 2, "disagree": 0}, "on_each_pair's_order": {"agree": 1, "disagree": 0}}, "HSE06 against r²SCAN": {"on_each_member's_sign": {"agree": 2, "disagree": 0}, "on_each_pair's_order": {"agree": 1, "disagree": 0}, "mean_difference": -0.045, "mean_absolute_difference_as_percent_of_the_mean_size": 2.2, "mean_absolute_difference_in_changes_between_members_as_percent_of_their_mean_size": 2.8}, "PBEsol against r²SCAN": {"on_each_member's_sign": {"agree": 2, "disagree": 0}, "on_each_pair's_order": {"agree": 1, "disagree": 0}, "mean_difference": -0.035, "mean_absolute_difference_as_percent_of_the_mean_size": 1.7, "mean_absolute_difference_in_changes_between_members_as_percent_of_their_mean_size": 0.9}}}, {"quantity": "F 1s binding energy from the clean face's vacuum level, in eV", "methods_and_checks": ["Plane-wave PAW DFT in VASP 6.6.1, as the difference of total energies with and without a core hole, corrected on a surface for the hole's periodic images. Each functional takes the same structure, which r²SCAN+rVV10 in our DFT code relaxed, mostly from a learned potential's proposal. Each element's binding energies are tied to one measured line, so the functionals' agreement on their size shows little, and it's their changes between members that test them. The runs have a frozen core, and on our test molecules r²SCAN's 2p shifts of Al, Si, P and S were on average 6 to 7% larger than all-electron PySCF's, by up to 0.6 eV, and some metals' were off by as large a share or more. A small shift whose initial- and final-state parts nearly cancel can be off by a larger one. A member with unlike atoms of an element gives the sort that its note names. Unless the quantity names an element, that atom can be of another element from one member to the next, as the one that binds comes first. Outside metals each face has its own zero, its vacuum level, so a change of binding energy between faces includes that of their potentials, and spectra wouldn't show it as it stands. Members can differ in their site and coverage, and their own records have the known errors."], "members": [{"member": "amorphous Al₂O₃ with 7.2 OH per nm²", "note": "1s of F in C2F3O2, bonded to C; its sort is unchecked against measurements", "r²SCAN": 693.52, "HSE06": 693.58, "PBEsol": 693.43}, {"member": "amorphous HfO₂ with 6.7 OH per nm²", "note": "1s of F in C2F3O2, bonded to C; its sort is unchecked against measurements", "r²SCAN": 693.17, "HSE06": 693.27, "PBEsol": 693.08}], "agreement": {"margin": 0.1, "all methods": {"on_each_member's_sign": {"agree": 2, "disagree": 0}, "on_each_pair's_order": {"agree": 1, "disagree": 0}}, "HSE06 against r²SCAN": {"on_each_member's_sign": {"agree": 2, "disagree": 0}, "on_each_pair's_order": {"agree": 1, "disagree": 0}, "mean_difference": 0.08, "mean_absolute_difference_as_percent_of_the_mean_size": 0.0, "mean_absolute_difference_in_changes_between_members_as_percent_of_their_mean_size": 11.4}, "PBEsol against r²SCAN": {"on_each_member's_sign": {"agree": 2, "disagree": 0}, "on_each_pair's_order": {"agree": 1, "disagree": 0}, "mean_difference": -0.09, "mean_absolute_difference_as_percent_of_the_mean_size": 0.0, "mean_absolute_difference_in_changes_between_members_as_percent_of_their_mean_size": 0.0}}}, {"quantity": "shift from free CF3COOH's F bonded to C, in eV", "methods_and_checks": ["Plane-wave PAW DFT in VASP 6.6.1, as the difference of total energies with and without a core hole, corrected on a surface for the hole's periodic images. Each functional takes the same structure, which r²SCAN+rVV10 in our DFT code relaxed, mostly from a learned potential's proposal. Each element's binding energies are tied to one measured line, so the functionals' agreement on their size shows little, and it's their changes between members that test them. The runs have a frozen core, and on our test molecules r²SCAN's 2p shifts of Al, Si, P and S were on average 6 to 7% larger than all-electron PySCF's, by up to 0.6 eV, and some metals' were off by as large a share or more. A small shift whose initial- and final-state parts nearly cancel can be off by a larger one. A member with unlike atoms of an element gives the sort that its note names. Unless the quantity names an element, that atom can be of another element from one member to the next, as the one that binds comes first. Outside metals each face has its own zero, its vacuum level, so a change of binding energy between faces includes that of their potentials, and spectra wouldn't show it as it stands. Members can differ in their site and coverage, and their own records have the known errors."], "members": [{"member": "amorphous Al₂O₃ with 7.2 OH per nm²", "note": "1s of F in C2F3O2, bonded to C; counted from free CF3COOH's F bonded to C; its sort is unchecked against measurements", "r²SCAN": -1.06, "HSE06": -1.04, "PBEsol": -1.11}, {"member": "amorphous HfO₂ with 6.7 OH per nm²", "note": "1s of F in C2F3O2, bonded to C; counted from free CF3COOH's F bonded to C; its sort is unchecked against measurements", "r²SCAN": -1.4, "HSE06": -1.35, "PBEsol": -1.46}], "agreement": {"margin": 0.1, "all methods": {"on_each_member's_sign": {"agree": 2, "disagree": 0}, "on_each_pair's_order": {"agree": 1, "disagree": 0}}, "HSE06 against r²SCAN": {"on_each_member's_sign": {"agree": 2, "disagree": 0}, "on_each_pair's_order": {"agree": 1, "disagree": 0}, "mean_difference": 0.035, "mean_absolute_difference_as_percent_of_the_mean_size": 2.8, "mean_absolute_difference_in_changes_between_members_as_percent_of_their_mean_size": 8.8}, "PBEsol against r²SCAN": {"on_each_member's_sign": {"agree": 2, "disagree": 0}, "on_each_pair's_order": {"agree": 1, "disagree": 0}, "mean_difference": -0.055, "mean_absolute_difference_as_percent_of_the_mean_size": 4.5, "mean_absolute_difference_in_changes_between_members_as_percent_of_their_mean_size": 2.9}}}, {"quantity": "C 1s binding energy from the clean face's vacuum level, in eV", "methods_and_checks": ["Plane-wave PAW DFT in VASP 6.6.1, as the difference of total energies with and without a core hole, corrected on a surface for the hole's periodic images. Each functional takes the same structure, which r²SCAN+rVV10 in our DFT code relaxed, mostly from a learned potential's proposal. Each element's binding energies are tied to one measured line, so the functionals' agreement on their size shows little, and it's their changes between members that test them. The runs have a frozen core, and on our test molecules r²SCAN's 2p shifts of Al, Si, P and S were on average 6 to 7% larger than all-electron PySCF's, by up to 0.6 eV, and some metals' were off by as large a share or more. A small shift whose initial- and final-state parts nearly cancel can be off by a larger one. A member with unlike atoms of an element gives the sort that its note names. Unless the quantity names an element, that atom can be of another element from one member to the next, as the one that binds comes first. Outside metals each face has its own zero, its vacuum level, so a change of binding energy between faces includes that of their potentials, and spectra wouldn't show it as it stands. Members can differ in their site and coverage, and their own records have the known errors."], "members": [{"member": "amorphous Al₂O₃ with 7.2 OH per nm²", "note": "1s of C in C2F3O2, bonded to 2 O and C; its own record has a doubt; its sort is unchecked against measurements. Its energy was slow to settle, probably as electrons drifted into a level that the hole pulls down, so every functional's value may include some or all of that transfer. Its values, but for PBEsol's, are from a second start, which stops sooner, with less transfer of electrons, and where a transfer is real the first may be the better.", "HSE06": 294.9, "PBEsol": 294.34}, {"member": "amorphous HfO₂ with 6.7 OH per nm²", "note": "1s of C in C2F3O2, bonded to 2 O and C; its own record has a doubt; its sort is unchecked against measurements. Its energy was slow to settle, probably as electrons drifted into a level that the hole pulls down, so every functional's value may include some or all of that transfer. Its values, but for PBEsol's, are from a second start, which stops sooner, with less transfer of electrons, and where a transfer is real the first may be the better.", "r²SCAN": 293.59, "HSE06": 293.92, "PBEsol": 293.34}]}, {"quantity": "shift from free CF3COOH's C bonded to 2 O and C, in eV", "methods_and_checks": ["Plane-wave PAW DFT in VASP 6.6.1, as the difference of total energies with and without a core hole, corrected on a surface for the hole's periodic images. Each functional takes the same structure, which r²SCAN+rVV10 in our DFT code relaxed, mostly from a learned potential's proposal. Each element's binding energies are tied to one measured line, so the functionals' agreement on their size shows little, and it's their changes between members that test them. The runs have a frozen core, and on our test molecules r²SCAN's 2p shifts of Al, Si, P and S were on average 6 to 7% larger than all-electron PySCF's, by up to 0.6 eV, and some metals' were off by as large a share or more. A small shift whose initial- and final-state parts nearly cancel can be off by a larger one. A member with unlike atoms of an element gives the sort that its note names. Unless the quantity names an element, that atom can be of another element from one member to the next, as the one that binds comes first. Outside metals each face has its own zero, its vacuum level, so a change of binding energy between faces includes that of their potentials, and spectra wouldn't show it as it stands. Members can differ in their site and coverage, and their own records have the known errors."], "members": [{"member": "amorphous Al₂O₃ with 7.2 OH per nm²", "note": "1s of C in C2F3O2, bonded to 2 O and C; counted from free CF3COOH's C bonded to 2 O and C; its own record has a doubt; its sort is unchecked against measurements. Its energy was slow to settle, probably as electrons drifted into a level that the hole pulls down, so every functional's value may include some or all of that transfer. Its values, but for PBEsol's, are from a second start, which stops sooner, with less transfer of electrons, and where a transfer is real the first may be the better.", "HSE06": -1.76, "PBEsol": -1.9}, {"member": "amorphous HfO₂ with 6.7 OH per nm²", "note": "1s of C in C2F3O2, bonded to 2 O and C; counted from free CF3COOH's C bonded to 2 O and C; its own record has a doubt; its sort is unchecked against measurements. Its energy was slow to settle, probably as electrons drifted into a level that the hole pulls down, so every functional's value may include some or all of that transfer. Its values, but for PBEsol's, are from a second start, which stops sooner, with less transfer of electrons, and where a transfer is real the first may be the better.", "r²SCAN": -2.81, "HSE06": -2.73, "PBEsol": -2.9}]}, {"quantity": "shift from free CF3COOH's C bonded to 3 F and C, in eV", "methods_and_checks": ["Plane-wave PAW DFT in VASP 6.6.1, as the difference of total energies with and without a core hole, corrected on a surface for the hole's periodic images. Each functional takes the same structure, which r²SCAN+rVV10 in our DFT code relaxed, mostly from a learned potential's proposal. Each element's binding energies are tied to one measured line, so the functionals' agreement on their size shows little, and it's their changes between members that test them. The runs have a frozen core, and on our test molecules r²SCAN's 2p shifts of Al, Si, P and S were on average 6 to 7% larger than all-electron PySCF's, by up to 0.6 eV, and some metals' were off by as large a share or more. A small shift whose initial- and final-state parts nearly cancel can be off by a larger one. A member with unlike atoms of an element gives the sort that its note names. Unless the quantity names an element, that atom can be of another element from one member to the next, as the one that binds comes first. Outside metals each face has its own zero, its vacuum level, so a change of binding energy between faces includes that of their potentials, and spectra wouldn't show it as it stands. Members can differ in their site and coverage, and their own records have the known errors."], "members": [{"member": "amorphous Al₂O₃ with 7.2 OH per nm²", "note": "1s of C in C2F3O2, bonded to 3 F and C; counted from free CF3COOH's C bonded to 3 F and C; its sort is unchecked against measurements", "r²SCAN": -1.38, "HSE06": -1.35, "PBEsol": -1.42}, {"member": "amorphous HfO₂ with 6.7 OH per nm²", "note": "1s of C in C2F3O2, bonded to 3 F and C; counted from free CF3COOH's C bonded to 3 F and C; its sort is unchecked against measurements", "r²SCAN": -1.81, "HSE06": -1.73, "PBEsol": -1.85}], "agreement": {"margin": 0.1, "all methods": {"on_each_member's_sign": {"agree": 2, "disagree": 0}, "on_each_pair's_order": {"agree": 1, "disagree": 0}}, "HSE06 against r²SCAN": {"on_each_member's_sign": {"agree": 2, "disagree": 0}, "on_each_pair's_order": {"agree": 1, "disagree": 0}, "mean_difference": 0.055, "mean_absolute_difference_as_percent_of_the_mean_size": 3.4, "mean_absolute_difference_in_changes_between_members_as_percent_of_their_mean_size": 11.6}, "PBEsol against r²SCAN": {"on_each_member's_sign": {"agree": 2, "disagree": 0}, "on_each_pair's_order": {"agree": 1, "disagree": 0}, "mean_difference": -0.04, "mean_absolute_difference_as_percent_of_the_mean_size": 2.5, "mean_absolute_difference_in_changes_between_members_as_percent_of_their_mean_size": 0.0}}}, {"quantity": "shift from the substrate's own line, of a surface atom that the species has changed, in eV", "methods_and_checks": ["Plane-wave PAW DFT in VASP 6.6.1, as the difference of total energies with and without a core hole, corrected on a surface for the hole's periodic images. Each functional takes the same structure, which r²SCAN+rVV10 in our DFT code relaxed, mostly from a learned potential's proposal. Each element's binding energies are tied to one measured line, so the functionals' agreement on their size shows little, and it's their changes between members that test them. The runs have a frozen core, and on our test molecules r²SCAN's 2p shifts of Al, Si, P and S were on average 6 to 7% larger than all-electron PySCF's, by up to 0.6 eV, and some metals' were off by as large a share or more. A small shift whose initial- and final-state parts nearly cancel can be off by a larger one. A member with unlike atoms of an element gives the sort that its note names. Unless the quantity names an element, that atom can be of another element from one member to the next, as the one that binds comes first. Outside metals each face has its own zero, its vacuum level, so a change of binding energy between faces includes that of their potentials, and spectra wouldn't show it as it stands. Members can differ in their site and coverage, and their own records have the known errors."], "members": [{"member": "amorphous Al₂O₃ with 7.2 OH per nm²", "note": "2p3/2 of surface Al bonded to 4 O, and to O of the species; its sort is unchecked against measurements", "r²SCAN": 0.5, "HSE06": 0.51, "PBEsol": 0.48}, {"member": "amorphous HfO₂ with 6.7 OH per nm²", "note": "4f7/2 of surface Hf bonded to 6 O, and to 2 O of the species; its sort is unchecked against measurements", "r²SCAN": 0.49, "HSE06": 0.52, "PBEsol": 0.44}], "agreement": {"margin": 0.1, "all methods": {"on_each_member's_sign": {"agree": 2, "disagree": 0}, "on_each_pair's_order": {"agree": 0, "disagree": 0, "too_close_to_tell": 1}}, "HSE06 against r²SCAN": {"on_each_member's_sign": {"agree": 2, "disagree": 0}, "on_each_pair's_order": {"agree": 0, "disagree": 0, "too_close_to_tell": 1}, "mean_difference": 0.02, "mean_absolute_difference_as_percent_of_the_mean_size": 4.0, "mean_absolute_difference_in_changes_between_members_as_percent_of_their_mean_size": null}, "PBEsol against r²SCAN": {"on_each_member's_sign": {"agree": 2, "disagree": 0}, "on_each_pair's_order": {"agree": 0, "disagree": 0, "too_close_to_tell": 1}, "mean_difference": -0.035, "mean_absolute_difference_as_percent_of_the_mean_size": 7.1, "mean_absolute_difference_in_changes_between_members_as_percent_of_their_mean_size": null}}}]}